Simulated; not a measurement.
{"film": "amorphous In–Ga–Zn oxide (In:Ga:Zn = 2:1:1)", "defect": "one added Cl", "series": "Added Cl atoms in amorphous In–Ga–Zn oxide (In:Ga:Zn = 2:1:1), from site to site", "method": "Plane-wave PAW DFT in our DFT code, at the one k-point (¼, ¼, ¼) and at the film's own fixed lattice. r²SCAN found the structures, with the middle of a smooth cutoff at 330 eV in the searches and then at 540 eV. HSE06, DD-PBE0 and HISS are single points at those structures, at 510 eV. DD-PBE0 has 1/ε∞ = 0.267 of exact exchange, by the film's calculated ε∞, and HISS is a double range-separated hybrid. An even number of electrons was relaxed without spin, and then tested for a lower magnetic state in r²SCAN, but not in the hybrids. \"HSE06, relaxed\" is no single point, but has each structure converged again in HSE06. At each charge DFT relaxed starting structures about the site. Where a first round of those gave a form of the wanted sort, with an even number of electrons, a learned potential proposed more. The lowest form of that sort was taken, which needn't be the lowest in the cell. Where hops were searched, it then settled, step by step, into any lower minimum that it reaches with its charge kept, either over less than 0.2 eV or, if that minimum is no hop away, by a way no higher than its lowest hop. The film wasn't annealed about it. Only the ion Cl⁻ was searched, between the film's atoms or in the place of an O that it pushes out. The first starts lay within about 3.5 Å of the chosen O, and were followed wherever they relaxed to. A formation energy has the Fermi level at the same method's conduction edge, counts Cl from ½Cl₂ at rest, and has Kumagai and Oba's correction for a charge's images. The edges are from a 2×2×2 mesh through Γ. Electrons that spread over more than a quarter of the atoms are the band's, and give no value. Atoms' charges and spins, lengths and harmonic wavenumbers are r²SCAN's, the last with all but the defect's own atoms held. A free energy adds the ideal gases, those atoms' modes and an O₂'s spin states, less the chosen O's three modes for each O of the film that those atoms include or replace, and no other change in the film's vibrations or edges. To see whether the glass itself had relaxed, each of r²SCAN's forms was undone and relaxed, which can miss a gain. A form one hop away wasn't, and may include one. It's the end of a hop that was recorded, and others may end lower. In, Ga and Zn count as bonded to O, F or N within 2.65, 2.35 and 2.5 Å, and to Cl within 0.35 more. Two anions are bonded within 2.1 Å, or 2.3 with Cl. A metal's count of O leaves out an added O₂. Its bond to O is broken or made if it passes that length by 0.15 Å on both sides. Coordinates are in Å from the middle of the defect's anions, or from the O that has most of a lone hole, as are a form's distances to the chosen site and to other forms. The film's change leaves out any atom that is added or taken out, with its bonds.", "film's_making": "The film is modelled by 8 cubic, periodic and stoichiometric cells of 171 atoms, with no surface and no hydrogen of their own. A learned potential cooled each from a melt, at 10 K/ps from 1,900 to 700 K, at no pressure. r²SCAN relaxed the cells to zero pressure, though a cube keeps a shear stress of about 1 GPa, and aged them: it put a vacancy (neutral, and +2) or a proton at each O, or a hydride beside each metal atom, relaxed, undid that and relaxed again, and kept any form that was over 0.04 eV lower with no O–O or metal–metal bond. A wider search can still find lower ones. A sputtered or ALD film isn't made so, and its structure may differ.", "known_errors": "At 30 sites of ten such defects in three compositions, r²SCAN's search was repeated with up to twice the starts and other random shakes. Of their 55 forms, 51 kept their energy within 0.05 eV. The other four differed by 0.3 to 0.5 eV (20 to 35% of r²SCAN's mean gap), two each way, so a search can miss a lower form. In cells four times as large, relaxed again in r²SCAN at the lower cutoff and with no new search, 55 formation energies moved by 0.13 eV, and 39 levels by 0.12 (root mean squares; both about 9% of that gap). Those of charged added O, of two holes and of two trapped electrons moved by up to 0.5. At the same structures, 16 r²SCAN levels differed in VASP by 0.04 eV, and 47 formation energies by 0.08 (root mean squares; 3 and 6% of that gap).", "lab_check": "No energy or level of this defect in an amorphous film was compared with a measurement, so those and their trends with composition are unchecked. In crystals, the enthalpies of making ZnCl₂, GaCl₃ and InCl₃ from their metals' oxides and Cl₂, with O₂ given off, were compared with measured ones, at 298 K and with r²SCAN's harmonic modes. HSE06's were 0.06 eV off for each Cl (a root mean square; 25% of these small enthalpies), within our bar of 0.2 eV, r²SCAN's 28%, DD-PBE0's 24% and HISS's 9%. HSE06's changes between metals were off by 12% of the measured changes, within our bar of 50%. None has dispersion, which would lower these open crystals, so errors may cancel there. HSE06's gap of amorphous InGaZnO₄ is 21% under measured ones, and DD-PBE0's and HISS's are 8 to 9% over.", "cell": {"atoms": "In36 Ga18 Zn18 O99", "side_Å": 13.07, "film's_density_g/cm³": 6.1}, "site": "cell 1, site 106, an O that was chosen at random, apart from its cell's others", "cell's_gap_eV": {"r²SCAN": 1.39, "HSE06": 2.46, "DD-PBE0": 3.31, "HISS": 3.38, "HSE06, relaxed": 2.52}, "calculated_static_permittivity_in_the_correction": 13.8, "charges": [{"charge": "−1", "starting_structures": "54", "it_is": "a chloride ion", "its_anions": [{"atom": "Cl", "its_metals_(and_how_many_O_each_has)": "Ga at 2.49 Å (5 O), In at 2.68 Å (4 O), In at 2.74 Å (4 O), In at 2.93 Å (4 O)", "Bader_charge_e": -0.69}], "from_the_chosen_site_Å": 2.9, "film's_change": {"furthest_move": "O by 2.97 Å", "move_over_0.5_Å": "10 O, 2 In, 1 Zn and 1 Ga", "bonds_broken": "10 In–O, 2 Ga–O and 1 Zn–O", "bonds_made": "6 In–O, 1 Ga–O and 4 Zn–O"}, "atoms_within_3.5_Å_xyz": "Cl 0.00 0.00 0.00; Ga 1.72 1.21 1.33; In -0.18 2.20 -1.52; In -1.61 0.76 2.08; O 0.22 -1.83 -2.22; In -0.86 -2.73 -0.64; O 0.30 1.40 2.59; O -1.53 0.84 -2.45; O 1.00 2.88 0.29; O -2.72 1.50 0.50; O 0.24 -2.96 1.08; O 2.45 -0.37 2.01; O 2.95 1.20 -0.30; In -3.12 0.21 -1.05; Ga 1.98 -2.12 1.60; O -2.42 -1.71 -1.63; O -2.05 -1.25 2.40; O 2.67 -2.09 -0.19; Zn 2.12 -1.84 -2.07", "its_own_atoms'_wavenumbers_cm⁻¹": [251, 202, 164], "formation_energy_eV": {"r²SCAN": -0.41, "HSE06": -0.29, "DD-PBE0": -0.7, "HISS": -0.88, "HSE06, relaxed": -0.31}, "of_which_the_images'_correction_in_r²SCAN_eV": 0.05, "to_add_for_a_free_energy_eV": {"against": "1 bar of Cl₂"}}], "notes": ["At charge −1, this is the form into which it settled while its hops were searched, 0.24 eV under the first search's lowest in r²SCAN.", "At charge −1, the film doesn't go back once the defect is undone, but in r²SCAN stays 0.54 eV over where it began."], "note_on_the_runs": "A run of rough relaxations has up to four, with the time of all and the steps of the longest.", "run_times": ["rough r²SCAN relaxations of a search, in our DFT code, 19 runs (171 to 172 atoms): 78 to 1,027 s each on 4 vCPUs (AMD EPYC, AMD EPYC 9755, Intel Xeon).", "relaxations with a learned potential, and not DFT (172 atoms): 7 s on one shared H100.", "r²SCAN relaxation and single point, in our DFT code, 4 runs (171 to 172 atoms): 171 to 287 s each on 8 vCPUs (AMD EPYC, AMD EPYC 9755).", "single points in HSE06, DD-PBE0, HISS, with the search for lower states, in our DFT code, 2 runs (172 atoms): 53 to 65 s each on one H100.", "HSE06 relaxation and single point, in our DFT code, 2 runs (172 atoms): 26 to 27 s each on one H100.", "r²SCAN force constants by finite differences, in our DFT code, 3 runs (171 to 172 atoms): 213 to 484 s each on 8 vCPUs (AMD EPYC, AMD EPYC 9755).", "the molecule Cl₂ in each method, with its modes, in our DFT code (2 atoms): 168 s on 8 vCPUs (AMD EPYC).", "rough r²SCAN relaxations of a search, in our DFT code (171 atoms): 64 s on 8 vCPUs (AMD EPYC).", "r²SCAN relaxation and single point, in our DFT code (171 atoms): 13 s on one H200.", "single points in HSE06, DD-PBE0, HISS, with the search for lower states, in our DFT code (171 atoms): 39 s on one H200.", "HSE06 relaxation and single point, in our DFT code (171 atoms): 28 s on one H200.", "single points in r²SCAN, HSE06, DD-PBE0, HISS, with the search for lower states, in our DFT code (171 atoms): 138 s on one H200.", "single points in HSE06, with the search for lower states, in our DFT code (171 atoms): 36 s on one H200."]}